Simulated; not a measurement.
{"formula": "YAgGa3", "space_group": "I4mm", "property": "optical response and colour of a metal", "method": {"name": "r²SCAN", "program": "dft", "known_error": "In our tests on 21 metals, its reflectance near 633 nm missed the measured one by 4 percentage points in the median, but by 19 to 28 in copper, TiN and AuAl₂, and in an earlier test by 38 in VN."}, "notes": ["The spectrum is that of independent particles, without local fields or spin–orbit coupling. The free electrons' damping isn't calculated, but taken as 0.1 eV. The transitions between bands are smeared by 0.1 eV, and their lifetimes, which would smooth peaks and dips, are left out.", "A reflectance is a flat surface's at normal incidence, and the colour is that of its mirror reflection in daylight. They and ε are means over polarisations. The film is free-standing and has that mean ε, and the sunlight is AM1.5G. The sphere is far smaller than the wavelength, and a value for a range is a mean over photon energy. The dip is the lowest clear local minimum from 390 to 750 nm, and its place is only rough.", "r²SCAN puts the filled d bands of Ag too high, so any transitions from them begin too low, in a true metal by some tenths of an eV.", "The lowest plasmon is taken as the first energy at which ε₁ rises through zero with an ε₂ under 2, or under 5 if that zero is sharp. The strongest peak of energy loss can lie far higher. Over 8 eV ε₁ often grazes zero, so the plasmon can be many eV wide, and another zero could have counted. Its energy hasn't been tested against measurement."], "structure": {"cell": {"a": 4.124, "c": 11.28}, "sites": [["Y", "2a", 0, 0, 0], ["Ag", "2a", 0, 0, 0.3694], ["Ga", "2a", 0, 0, 0.5891], ["Ga", "4b", 0, 0.5, 0.2308]], "relaxed_in": "r²SCAN", "starting_structure": "a guess, made by putting other elements into a structure that a learned potential had relaxed, and scaling its cell"}, "values": {"unscreened_plasma_energy_of_free_electrons_eV": 4.14, "least_unscreened_plasma_energy_over_polarisations_eV": 2.38, "polarisation_of_plasmon_and_onset": "across c", "lowest_plasmon_eV": 13.62, "interband_onset_eV": null, "reflectance_percent": {"450 nm": 61, "550 nm": 62, "633 nm": 64, "650 nm": 63}, "permittivity_at_633_nm": {"ε1": -2.3, "ε2": 37}, "dip_in_reflectance": {"wavelength_nm": 490, "reflectance_percent": 59}, "interband_ε2": {"0.5 eV": 15, "0.75 eV": 39, "1 eV": 59, "1.25 eV": 26, "1.5 eV": 30, "2 eV": 35, "3 eV": 18, "5 eV": 6.8}, "plasmonic_quality_−ε1/ε2_at_633_nm": 0.06, "colour_CIELAB": {"L*": 83, "a*": 2, "b*": 2, "C*": 2}, "sunlight_absorbed_by_an_opaque_piece_percent": 39, "daylight_through_a_10_nm_film_percent": 15, "width_of_hyperbolic_range_eV": 0.02, "absorption_of_a_small_sphere_in_water_um2_per_um3": {"400 to 700 nm": 10, "700 to 1350 nm": 3.6}, "mean_interband_ε2_from_800_to_2500_nm": 36}, "ground_state": {"method": "r²SCAN", "program": "dft", "energy_above_hull_meV_per_atom": 42, "magnetic_order": "none"}, "notes_on_the_results": {"notes": ["The free electrons' plasma energy is 4.14 eV (4.8 across c and 2.4 along c). The plasmon is given for light polarised across c, where the crystal conducts best. That polarisation's ε₁ first rises through zero at 0.59 eV, but with an ε₂ of 31 that is too damped to count as a plasmon. The lowest zero that is sharp, or has little loss, is the plasmon at 13.62 eV.", "Up to 8 eV, the mean ε₂ of the transitions between bands has local peaks of 66 at 0.9 eV and 39 at 1.8 eV. For light polarised across c, the ε₂ of the transitions between bands is already over 1 at 0.3 eV, the lowest energy that is looked at, so no onset is given. A clear window, in which it stays under 1 just above the plasmon, is looked for only where the plasmon lies under 5 eV.", "At 633 nm, by axis, ε is −5.7 + 41i across c and 4.5 + 30i along c. Depending on the polarisation, it reflects 67% across c and 58% along c, a contrast of 9 points.", "The absorption of a small sphere of it in water has no strong, clear peak between 0.5 and 5 eV, but rises to 68 μm² per μm³ by 5 eV. The sphere's plasmon needs ε₁ near −3.5 and a small ε₂.", "From 2.47 eV to 2.98 eV, ε₁ is negative for one polarisation and positive for another, and that is the widest of several such stretches. But to count as hyperbolic it has to be larger in size than ε₂ in both, and no such range is 0.05 eV wide. Within that stretch it comes nearest at 2.64 eV, where ε is −6.6 + 25i across c and 0.71 + 21i along c.", "The remaining notes are on the crystal's structure and ground state.", "The crystal lies 42 meV per atom above another structure of this formula, one built by analogy with a form of SmAgGa₃, in space group I-4m2."]}, "run_times": {"this_property": ["r²SCAN single point with independent-particle optics (5 atoms, 800 k-points, 400-point k-mesh for the optics, 69 bands, k·p interpolation between the k-points): 72 s on 4 vCPUs (Intel Xeon)."]}}